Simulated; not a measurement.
{"material": "TiPt₈ on CdSe(000-1)", "family": "metallic compounds on III–V and II–VI semiconductors", "design": {"semiconductor": "CdSe", "face": "(000-1)", "contact": "TiPt8"}, "name": "TiPt₈ on CdSe(000-1)", "semiconductor": "CdSe", "semiconductor_face": "(000-1)", "contact": "TiPt8", "contact_structure": "relaxed from COD 1522696", "contact_space_group": "I4/mmm", "spin": "none, so any magnetic order is left out", "terminating_element": null, "segregated_element": null, "method": "Periodic cells of alternating semiconductor and contact, each with two interfaces and its own orientation of the contact, which takes the strain. The learned potential PET-MAD chose each cell's endings and arrangement. Our DFT code then relaxed all but the semiconductor's middle in r²SCAN (PAW, 480 eV). A barrier joins r²SCAN's Fermi level to the bulk's HSE06 band edges through the electrostatic potential in that middle, with spin–orbit coupling in the valence edge. It is the named face's, and the interface energy is the mean of that face's and the opposite one's. The interface energy is against the bulk semiconductor and the strained contact, whose strain energy is the learned potential's, at the chemical potentials given, which are in the middle of any range that is left free, and against the pure element for any added atoms. That with no reservoir has each cell at the potentials that favour it least, of those that the two crystals allow. A relaxation has settled once its forces are under 0.12 eV/Å and the next step promises under 0.03 eV, or once they are under 0.35 eV/Å and two steps have gained under 0.03 eV.", "check_against_measurements": {"summary": "This method failed its comparison with measurements on such contacts. Against 47 published barriers of cleanly laid contacts on III–V crystals, nearly all pure metals and two on an antimony-covered face, it was 0.30 eV off (root mean square), and 0.19 eV too low on average. The difference between two contacts on one crystal was 0.22 eV off, which is worse than the 0.17 eV of predicting none, though the difference between two semiconductors under one metal did beat that. These compounds, the ordered alloys and interface energies are unchecked. So these values are this method's, and aren't known to be a real contact's.", "properties": {}}, "notes": ["on this polar face the barrier is rough, as the potential's slope in the semiconductor's middle is followed in a straight line to the face", "every interface is clean and at 0 K; the search lets the outer 3 to 4 Å of each crystal mix, which for a reactive metal can take up most or all of the contact, as that may be only 11 Å thick", "the search is short and can miss the lowest arrangement, and the barriers have no image lowering or band bending", "the k-mesh is shifted to leave out the zone's centre, so states at a band's very edge aren't sampled; a negative barrier means that the Fermi level lies in the band, and its size is rough", "VASP supplied the band edges' small steps from the k-mesh to the true extrema, and the spin–orbit shift", "the search could add or remove outer atoms, so the element that meets the contact needn't be the one that usually ends this face", "the comparison with measurements above has no II–VI crystal; in a separate one, electron barriers on ZnS, ZnTe and CdTe were nearly 0.4 eV too low"], "caution": "Some of these results are doubtful; see the notes after them.", "electron_barrier_eV": -0.05, "hole_barrier_eV": 1.47, "hse06_band_gap_eV": 1.41, "interface_energy_J_per_m2": 0.84, "interface_energy_with_no_reservoir_J_per_m2": 1.35, "values_are": "means over the cells", "cells_without_a_result": 0, "barrier_standard_error_eV": 0.08, "barrier_standard_error_is": "from the 0.14 eV by which such a contact's cells usually scatter", "chemical_potentials_against_the_elements_eV": {"Cd": -0.76, "Se": -0.76, "Ti": -2.2, "Pt": -0.28}, "cells": [{"contact_face": "(110)", "contact_strains_percent": [1.9, -2.7], "area_angstrom2": 114.5, "formula": "Cd49Pt105Se53Ti15", "electron_barrier_eV": -0.07, "hole_barrier_eV": 1.48, "interface_energy_J_per_m2": 0.84, "rough_electron_barrier_at_the_opposite_face_eV": -0.26, "k_mesh": [4, 4, 1], "largest_force_eV_per_angstrom": 0.08, "relaxation_settled": true, "thickest_mixed_layer_angstrom": 0.1, "contact_atoms": 120, "contact_atoms_over_3.6_angstrom_from_the_semiconductors": 86, "structure_from_the_learned_potential": {"lattice_angstrom": [[8.692, 7.528, 0.0], [-10.865, 3.764, 0.0], [-0.799, 3.564, 41.438]], "species": ["Pt", "Pt", "Pt", "Pt", "Pt", "Pt", "Pt", "Pt", "Pt", "Pt", "Pt", "Pt", "Pt", "Pt", "Pt", "Ti", "Ti", "Ti", "Pt", "Pt", "Pt", "Pt", "Ti", "Pt", "Pt", "Ti", "Pt", "Pt", "Pt", "Se", "Pt", "Se", "Se", "Se", "Se", "Se", "Se", "Se", "Cd", "Cd", "Cd", "Cd", "Cd", "Cd", "Cd", "Se", "Se", "Se", "Se", "Se", "Se", "Se", "Cd", "Cd", "Cd", "Cd", "Cd", "Cd", "Cd", "Se", "Se", "Se", "Se", "Se", "Se", "Se", "Cd", "Cd", "Cd", "Cd", "Cd", "Cd", "Cd", "Se", "Se", "Se", "Se", "Se", "Se", "Se", "Cd", "Cd", "Cd", "Cd", "Cd", "Cd", "Cd", "Se", "Se", "Se", "Se", "Se", "Se", "Se", "Cd", "Cd", "Cd", "Cd", "Cd", "Cd", "Cd", "Se", "Se", "Se", "Se", "Se", "Se", "Se", "Cd", "Cd", "Cd", "Cd", "Cd", "Cd", "Cd", "Se", "Se", "Se", "Se", "Se", "Se", "Se", "Cd", "Cd", "Cd", "Cd", "Cd", "Cd", "Cd", "Se", "Se", "Se", "Pt", "Pt", "Pt", "Pt", "Pt", "Pt", "Pt", "Pt", "Pt", "Pt", "Pt", "Pt", "Pt", "Pt", "Pt", "Pt", "Ti", "Ti", "Pt", "Ti", "Pt", "Ti", "Pt", "Pt", "Pt", "Pt", "Pt", "Ti", "Pt", "Pt", "Pt", "Pt", "Pt", "Pt", "Pt", "Pt", "Pt", "Pt", "Pt", "Pt", "Pt", "Pt", "Pt", "Pt", "Pt", "Pt", "Pt", "Pt", "Pt", "Pt", "Pt", "Pt", "Pt", "Pt", "Pt", "Pt", "Pt", "Pt", "Pt", "Pt", "Ti", "Ti", "Ti", "Ti", "Ti", "Pt", "Pt", "Pt", "Pt", "Pt", "Pt", "Pt", "Pt", "Pt", "Pt", "Pt", "Pt", "Pt", "Pt", "Pt", "Pt", "Pt", "Pt", "Pt", "Pt", "Pt", "Pt", "Pt", "Pt", "Pt"], "cartesian_positions_angstrom": [[-2.841, 7.442, -15.607], [-0.181, 4.462, -15.615], [-5.896, 2.229, -15.613], [2.605, 6.959, -15.613], [-3.109, 1.914, -15.601], [-2.953, 4.71, -15.573], [-0.028, 9.999, -15.562], [-0.125, 7.189, -15.578], [-8.436, 5.23, -15.533], [-0.396, 1.67, -15.533], [-5.588, 7.688, -15.493], [-5.676, 5.021, -15.496], [5.372, 6.728, -15.5], [2.572, 4.22, -15.495], [-2.793, 10.192, -15.48], [-4.377, 3.479, -13.91], [-1.39, 8.652, -13.763], [1.183, 5.719, -13.754], [1.261, 8.47, -13.648], [1.159, 2.98, -13.596], [-1.762, 3.097, -13.594], [-1.539, 6.004, -13.586], [-6.947, 6.519, -13.565], [-7.235, 3.857, -13.585], [-4.042, 8.742, -13.548], [6.859, 7.837, -13.559], [4.059, 8.482, -13.582], [-9.985, 3.891, -13.533], [3.877, 5.548, -13.524], [-0.35, 1.85, -11.983], [-5.288, 4.833, -11.976], [-0.03, 7.193, -11.969], [2.406, 4.276, -11.937], [-6.072, 2.386, -11.945], [-2.475, 9.942, -11.9], [-5.095, 7.247, -11.838], [5.023, 7.104, -11.847], [-2.74, 4.586, -11.867], [-6.464, 3.911, -9.48], [-2.147, 3.819, -9.302], [8.642, 7.52, -9.35], [-4.376, 7.54, -9.239], [4.291, 7.6, -9.274], [2.216, 3.776, -9.211], [0.026, 7.56, -9.222], [-8.706, 4.998, -8.544], [4.345, 5.087, -8.403], [-4.329, 5.044, -8.388], [-2.185, 8.777, -8.439], [-2.176, 1.303, -8.476], [0.029, 5.036, -8.447], [2.155, 8.899, -8.464], [-8.692, 5.018, -5.757], [4.346, 5.018, -5.757], [-4.346, 5.018, -5.757], [-2.173, 8.782, -5.757], [-2.173, 1.255, -5.757], [0.0, 5.018, -5.757], [2.173, 8.782, -5.757], [-6.519, 3.764, -4.877], [-4.346, 7.528, -4.877], [-2.173, 3.764, -4.877], [0.0, 7.528, -4.877], [0.0, 0.0, -4.877], [2.173, 3.764, -4.877], [4.346, 7.528, -4.877], [-6.519, 3.764, -2.212], [-4.346, 7.528, -2.212], [-2.173, 3.764, -2.212], [0.0, 7.528, -2.212], [0.0, 0.0, -2.212], [2.173, 3.764, -2.212], [4.346, 7.528, -2.212], [-8.692, 5.018, -1.332], [4.346, 5.018, -1.332], [-4.346, 5.018, -1.332], [-2.173, 8.782, -1.332], [-2.173, 1.255, -1.332], [0.0, 5.018, -1.332], [2.173, 8.782, -1.332], [-8.692, 5.018, 1.332], [4.346, 5.018, 1.332], [-4.346, 5.018, 1.332], [-2.173, 8.782, 1.332], [-2.173, 1.255, 1.332], [0.0, 5.018, 1.332], [2.173, 8.782, 1.332], [-6.519, 3.764, 2.212], [-4.346, 7.528, 2.212], [-2.173, 3.764, 2.212], [0.0, 7.528, 2.212], [0.0, 0.0, 2.212], [2.173, 3.764, 2.212], [4.346, 7.528, 2.212], [-6.519, 3.764, 4.877], [-4.346, 7.528, 4.877], [-2.173, 3.764, 4.877], [0.0, 7.528, 4.877], [0.0, 0.0, 4.877], [2.173, 3.764, 4.877], [4.346, 7.528, 4.877], [-8.692, 5.018, 5.757], [4.346, 5.018, 5.757], [-4.346, 5.018, 5.757], [-2.173, 8.782, 5.757], [-2.173, 1.255, 5.757], [0.0, 5.018, 5.757], [2.173, 8.782, 5.757], [-8.636, 5.02, 8.385], [4.335, 5.007, 8.359], [-4.318, 5.094, 8.354], [-2.136, 8.829, 8.48], [-2.24, 1.196, 8.448], [-0.022, 4.995, 8.38], [2.179, 8.781, 8.446], [-2.203, 3.76, 9.27], [2.183, 3.748, 9.295], [-6.435, 3.831, 9.292], [-4.36, 7.568, 9.311], [-0.011, 7.448, 9.354], [4.26, 7.426, 9.392], [0.02, 0.122, 9.358], [3.388, 6.533, 11.808], [0.399, 1.154, 11.785], [-5.539, 4.261, 11.806], [-2.349, 4.356, 11.811], [-5.023, 7.26, 11.841], [0.061, 6.557, 11.87], [2.702, 3.478, 11.864], [1.862, 9.218, 11.936], [-2.77, 1.269, 12.331], [-2.199, 9.389, 12.368], [-3.926, 5.544, 13.799], [4.321, 4.797, 13.817], [-1.272, 2.553, 13.853], [-6.702, 5.792, 13.862], [1.682, 7.759, 13.888], [1.558, 5.032, 13.876], [-4.073, 2.798, 13.893], [7.241, 7.277, 13.912], [-0.856, 10.811, 13.937], [-6.853, 3.036, 13.96], [1.446, 2.279, 13.968], [-1.159, 5.298, 13.99], [-3.811, 8.297, 14.014], [-1.039, 7.998, 14.022], [4.47, 7.526, 14.07], [-5.32, 4.292, 15.847], [-5.278, 6.99, 15.868], [-2.643, 3.997, 15.865], [2.922, 3.566, 15.877], [2.997, 6.239, 15.894], [0.067, 3.719, 15.88], [-0.006, 0.997, 15.89], [-8.158, 4.469, 15.884], [-2.684, 1.284, 15.903], [0.321, 6.58, 15.906], [-2.574, 6.697, 15.911], [5.691, 5.938, 15.932], [0.412, 9.277, 15.921], [-2.322, 9.602, 15.931], [3.11, 8.984, 15.929], [-1.319, 2.512, 17.834], [-0.884, 10.794, 17.839], [4.298, 4.739, 17.858], [1.71, 7.764, 17.856], [-3.955, 5.494, 17.831], [7.238, 7.293, 17.872], [-1.03, 8.044, 17.856], [-6.671, 5.773, 17.844], [1.575, 5.021, 17.861], [-4.051, 2.763, 17.847], [1.408, 2.238, 17.851], [-6.846, 2.986, 17.857], [-3.832, 8.24, 17.86], [4.441, 7.489, 17.866], [-1.218, 5.244, 17.852], [5.745, 5.994, 19.908], [-2.511, 6.746, 19.899], [-8.155, 4.495, 19.898], [0.094, 3.743, 19.906], [3.146, 9.007, 19.904], [2.884, 3.518, 19.917], [-5.369, 4.274, 19.898], [-2.33, 9.545, 19.894], [-2.758, 1.263, 19.903], [0.281, 6.528, 19.902], [-0.023, 1.003, 19.92], [0.408, 9.275, 19.916], [-5.243, 7.013, 19.92], [3.016, 6.261, 19.931], [-2.639, 4.005, 19.915], [-0.9, 10.782, 21.835], [1.715, 7.765, 21.853], [-3.936, 5.506, 21.85], [4.32, 4.755, 21.864], [-1.336, 2.501, 21.858], [1.374, 2.22, 21.864], [-6.882, 2.97, 21.853], [-3.833, 8.232, 21.858], [4.42, 7.484, 21.875], [-1.22, 5.211, 21.863], [7.25, 7.307, 21.858], [-0.998, 8.051, 21.851], [-6.651, 5.804, 21.865], [1.61, 5.055, 21.877], [-4.042, 2.786, 21.86], [-0.044, 1.016, 23.791], [0.416, 9.263, 23.779], [-5.232, 7.021, 23.812], [3.033, 6.268, 23.839], [-2.635, 3.984, 23.815], [-2.32, 9.546, 23.783], [0.308, 6.521, 23.836], [-5.373, 4.27, 23.792], [2.878, 3.522, 23.815], [-2.785, 1.259, 23.836], [-8.184, 4.495, 23.807], [3.137, 9.013, 23.816], [-2.482, 6.728, 23.786], [5.752, 5.992, 23.823], [0.086, 3.748, 23.853]]}, "structure_relaxed_in_r2scan": {"lattice_angstrom": [[8.692, 7.528, 0.0], [-10.865, 3.764, 0.0], [-0.803, 3.56, 41.409]], "species": ["Pt", "Pt", "Pt", "Pt", "Pt", "Pt", "Pt", "Pt", "Pt", "Pt", "Pt", "Pt", "Pt", "Pt", "Pt", "Ti", "Ti", "Ti", "Pt", "Pt", "Pt", "Pt", "Ti", "Pt", "Pt", "Ti", "Pt", "Pt", "Pt", "Se", "Pt", "Se", "Se", "Se", "Se", "Se", "Se", "Se", "Cd", "Cd", "Cd", "Cd", "Cd", "Cd", "Cd", "Se", "Se", "Se", "Se", "Se", "Se", "Se", "Cd", "Cd", "Cd", "Cd", "Cd", "Cd", "Cd", "Se", "Se", "Se", "Se", "Se", "Se", "Se", "Cd", "Cd", "Cd", "Cd", "Cd", "Cd", "Cd", "Se", "Se", "Se", "Se", "Se", "Se", "Se", "Cd", "Cd", "Cd", "Cd", "Cd", "Cd", "Cd", "Se", "Se", "Se", "Se", "Se", "Se", "Se", "Cd", "Cd", "Cd", "Cd", "Cd", "Cd", "Cd", "Se", "Se", "Se", "Se", "Se", "Se", "Se", "Cd", "Cd", "Cd", "Cd", "Cd", "Cd", "Cd", "Se", "Se", "Se", "Se", "Se", "Se", "Se", "Cd", "Cd", "Cd", "Cd", "Cd", "Cd", "Cd", "Se", "Se", "Se", "Pt", "Pt", "Pt", "Pt", "Pt", "Pt", "Pt", "Pt", "Pt", "Pt", "Pt", "Pt", "Pt", "Pt", "Pt", "Pt", "Ti", "Ti", "Pt", "Ti", "Pt", "Ti", "Pt", "Pt", "Pt", "Pt", "Pt", "Ti", "Pt", "Pt", "Pt", "Pt", "Pt", "Pt", "Pt", "Pt", "Pt", "Pt", "Pt", "Pt", "Pt", "Pt", "Pt", "Pt", "Pt", "Pt", "Pt", "Pt", "Pt", "Pt", "Pt", "Pt", "Pt", "Pt", "Pt", "Pt", "Pt", "Pt", "Pt", "Pt", "Ti", "Ti", "Ti", "Ti", "Ti", "Pt", "Pt", "Pt", "Pt", "Pt", "Pt", "Pt", "Pt", "Pt", "Pt", "Pt", "Pt", "Pt", "Pt", "Pt", "Pt", "Pt", "Pt", "Pt", "Pt", "Pt", "Pt", "Pt", "Pt", "Pt"], "cartesian_positions_angstrom": [[-2.838, 7.448, -15.586], [-0.177, 4.471, -15.616], [-5.905, 2.232, -15.594], [2.611, 6.95, -15.613], [-3.12, 1.928, -15.6], [-2.954, 4.726, -15.534], [-0.026, 9.997, -15.561], [-0.12, 7.198, -15.58], [-8.432, 5.219, -15.53], [-0.399, 1.688, -15.526], [-5.558, 7.702, -15.441], [-5.675, 5.026, -15.487], [5.354, 6.732, -15.488], [2.592, 4.207, -15.472], [-2.796, 10.214, -15.466], [-4.416, 3.513, -13.889], [-1.363, 8.645, -13.791], [1.2, 5.721, -13.782], [1.28, 8.48, -13.638], [1.145, 2.964, -13.608], [-1.753, 3.123, -13.603], [-1.54, 6.008, -13.584], [-6.931, 6.507, -13.569], [-7.231, 3.876, -13.55], [-3.994, 8.789, -13.495], [6.821, 7.909, -13.636], [4.075, 8.48, -13.586], [-9.994, 3.887, -13.507], [3.875, 5.553, -13.494], [-0.386, 1.834, -11.991], [-5.304, 4.881, -11.922], [0.025, 7.147, -11.956], [2.411, 4.233, -11.933], [-6.069, 2.402, -11.948], [-2.357, 9.887, -11.862], [-5.08, 7.301, -11.82], [5.041, 7.1, -11.846], [-2.741, 4.583, -11.865], [-6.493, 3.912, -9.492], [-2.133, 3.796, -9.339], [8.62, 7.521, -9.37], [-4.382, 7.54, -9.234], [4.272, 7.597, -9.292], [2.198, 3.764, -9.237], [0.014, 7.551, -9.244], [-8.726, 4.99, -8.51], [4.327, 5.08, -8.383], [-4.333, 5.026, -8.386], [-2.188, 8.774, -8.412], [-2.192, 1.294, -8.45], [0.022, 5.027, -8.418], [2.144, 8.894, -8.436], [-8.692, 5.018, -5.757], [4.346, 5.018, -5.757], [-4.346, 5.018, -5.757], [-2.173, 8.782, -5.757], [-2.173, 1.255, -5.757], [0.0, 5.018, -5.757], [2.173, 8.782, -5.757], [-6.519, 3.764, -4.877], [-4.346, 7.528, -4.877], [-2.173, 3.764, -4.877], [0.0, 7.528, -4.877], [0.0, 0.0, -4.877], [2.173, 3.764, -4.877], [4.346, 7.528, -4.877], [-6.519, 3.764, -2.212], [-4.346, 7.528, -2.212], [-2.173, 3.764, -2.212], [0.0, 7.528, -2.212], [0.0, 0.0, -2.212], [2.173, 3.764, -2.212], [4.346, 7.528, -2.212], [-8.692, 5.018, -1.332], [4.346, 5.018, -1.332], [-4.346, 5.018, -1.332], [-2.173, 8.782, -1.332], [-2.173, 1.255, -1.332], [0.0, 5.018, -1.332], [2.173, 8.782, -1.332], [-8.692, 5.018, 1.332], [4.346, 5.018, 1.332], [-4.346, 5.018, 1.332], [-2.173, 8.782, 1.332], [-2.173, 1.255, 1.332], [0.0, 5.018, 1.332], [2.173, 8.782, 1.332], [-6.519, 3.764, 2.212], [-4.346, 7.528, 2.212], [-2.173, 3.764, 2.212], [0.0, 7.528, 2.212], [0.0, 0.0, 2.212], [2.173, 3.764, 2.212], [4.346, 7.528, 2.212], [-6.519, 3.764, 4.877], [-4.346, 7.528, 4.877], [-2.173, 3.764, 4.877], [0.0, 7.528, 4.877], [0.0, 0.0, 4.877], [2.173, 3.764, 4.877], [4.346, 7.528, 4.877], [-8.692, 5.018, 5.757], [4.346, 5.018, 5.757], [-4.346, 5.018, 5.757], [-2.173, 8.782, 5.757], [-2.173, 1.255, 5.757], [0.0, 5.018, 5.757], [2.173, 8.782, 5.757], [-8.632, 5.029, 8.393], [4.338, 5.005, 8.37], [-4.321, 5.108, 8.364], [-2.138, 8.842, 8.499], [-2.255, 1.202, 8.463], [-0.023, 4.996, 8.394], [2.173, 8.786, 8.47], [-2.211, 3.766, 9.266], [2.179, 3.754, 9.291], [-6.436, 3.836, 9.279], [-4.352, 7.579, 9.314], [-0.018, 7.455, 9.341], [4.263, 7.427, 9.381], [0.02, 0.131, 9.342], [3.393, 6.529, 11.836], [0.439, 1.14, 11.788], [-5.547, 4.259, 11.833], [-2.358, 4.347, 11.83], [-5.024, 7.252, 11.869], [0.092, 6.572, 11.892], [2.716, 3.468, 11.882], [1.879, 9.206, 11.92], [-2.744, 1.266, 12.353], [-2.219, 9.406, 12.399], [-3.94, 5.534, 13.816], [4.312, 4.784, 13.835], [-1.295, 2.546, 13.889], [-6.718, 5.78, 13.859], [1.686, 7.758, 13.91], [1.551, 5.024, 13.863], [-4.093, 2.779, 13.913], [7.239, 7.277, 13.938], [-0.86, 10.793, 13.957], [-6.859, 3.036, 13.962], [1.437, 2.277, 13.967], [-1.16, 5.302, 13.994], [-3.818, 8.292, 14.04], [-1.028, 8.008, 14.029], [4.462, 7.523, 14.092], [-5.32, 4.292, 15.863], [-5.279, 6.988, 15.875], [-2.642, 4.003, 15.881], [2.92, 3.561, 15.873], [2.996, 6.24, 15.89], [0.075, 3.713, 15.878], [-0.006, 1.0, 15.919], [-8.167, 4.47, 15.891], [-2.693, 1.276, 15.922], [0.322, 6.574, 15.907], [-2.581, 6.689, 15.906], [5.676, 5.926, 15.946], [0.414, 9.281, 15.944], [-2.337, 9.597, 15.945], [3.104, 8.98, 15.942], [-1.312, 2.519, 17.838], [-0.887, 10.8, 17.842], [4.282, 4.726, 17.87], [1.699, 7.76, 17.863], [-3.955, 5.493, 17.843], [7.23, 7.296, 17.883], [-1.043, 8.044, 17.85], [-6.674, 5.76, 17.835], [1.567, 5.018, 17.852], [-4.046, 2.758, 17.847], [1.415, 2.245, 17.854], [-6.842, 2.984, 17.862], [-3.84, 8.247, 17.857], [4.441, 7.483, 17.863], [-1.21, 5.256, 17.84], [5.737, 5.989, 19.909], [-2.511, 6.748, 19.891], [-8.154, 4.496, 19.9], [0.094, 3.746, 19.908], [3.143, 9.001, 19.896], [2.882, 3.52, 19.923], [-5.366, 4.273, 19.901], [-2.333, 9.553, 19.891], [-2.758, 1.27, 19.901], [0.281, 6.532, 19.902], [-0.024, 1.004, 19.93], [0.403, 9.277, 19.919], [-5.243, 7.009, 19.92], [3.011, 6.258, 19.93], [-2.635, 4.01, 19.914], [-0.901, 10.786, 21.83], [1.714, 7.763, 21.85], [-3.937, 5.508, 21.847], [4.318, 4.758, 21.866], [-1.336, 2.51, 21.86], [1.372, 2.223, 21.859], [-6.884, 2.972, 21.842], [-3.836, 8.226, 21.852], [4.418, 7.486, 21.863], [-1.223, 5.212, 21.856], [7.238, 7.308, 21.85], [-1.002, 8.05, 21.837], [-6.646, 5.807, 21.861], [1.611, 5.057, 21.878], [-4.045, 2.784, 21.851], [-0.059, 1.016, 23.778], [0.417, 9.259, 23.756], [-5.236, 7.028, 23.814], [3.039, 6.264, 23.835], [-2.638, 3.985, 23.807], [-2.328, 9.542, 23.762], [0.31, 6.528, 23.823], [-5.371, 4.268, 23.766], [2.882, 3.522, 23.802], [-2.795, 1.258, 23.83], [-8.187, 4.487, 23.79], [3.136, 9.001, 23.801], [-2.489, 6.734, 23.765], [5.752, 5.996, 23.806], [0.08, 3.749, 23.839]]}}, {"contact_face": "(100)", "contact_strains_percent": [4.1, -3.7], "area_angstrom2": 65.4, "formula": "Cd32Pt46Se30Ti7", "electron_barrier_eV": 0.06, "hole_barrier_eV": 1.35, "interface_energy_J_per_m2": 0.92, "rough_electron_barrier_at_the_opposite_face_eV": -0.23, "k_mesh": [4, 4, 1], "largest_force_eV_per_angstrom": 0.066, "relaxation_settled": true, "thickest_mixed_layer_angstrom": 1.4, "contact_atoms": 53, "contact_atoms_over_3.6_angstrom_from_the_semiconductors": 27, "structure_from_the_learned_potential": {"lattice_angstrom": [[6.519, 3.764, 0.0], [-4.346, 7.528, 0.0], [3.502, -2.937, 39.242]], "species": ["Pt", "Pt", "Pt", "Pt", "Pt", "Pt", "Ti", "Pt", "Pt", "Pt", "Ti", "Pt", "Pt", "Pt", "Pt", "Cd", "Cd", "Cd", "Pt", "Ti", "Cd", "Se", "Se", "Se", "Se", "Cd", "Cd", "Cd", "Cd", "Se", "Se", "Se", "Se", "Cd", "Cd", "Cd", "Cd", "Se", "Se", "Se", "Se", "Cd", "Cd", "Cd", "Cd", "Se", "Se", "Se", "Se", "Cd", "Cd", "Cd", "Cd", "Se", "Se", "Se", "Se", "Cd", "Cd", "Cd", "Cd", "Se", "Se", "Se", "Se", "Cd", "Cd", "Cd", "Cd", "Se", "Se", "Se", "Se", "Cd", "Cd", "Cd", "Cd", "Se", "Se", "Pt", "Pt", "Pt", "Pt", "Pt", "Pt", "Pt", "Pt", "Pt", "Pt", "Ti", "Ti", "Pt", "Pt", "Pt", "Pt", "Pt", "Pt", "Pt", "Pt", "Pt", "Pt", "Pt", "Pt", "Ti", "Ti", "Pt", "Pt", "Pt", "Pt", "Pt", "Pt", "Pt", "Pt", "Pt", "Pt"], "cartesian_positions_angstrom": [[-0.517, 1.612, -17.271], [2.721, 3.494, -17.262], [-0.213, 8.448, -17.266], [-2.006, 4.19, -17.239], [-3.349, 6.643, -17.218], [1.187, 6.108, -17.198], [2.21, 8.235, -16.034], [5.133, 3.077, -15.982], [3.54, 5.758, -15.933], [0.369, 3.885, -15.92], [-1.141, 6.308, -15.907], [1.823, 1.422, -15.658], [-0.044, 8.339, -14.574], [-2.1, 4.172, -14.528], [-3.497, 6.696, -14.489], [-0.729, 1.717, -14.35], [3.116, 3.567, -14.312], [1.4, 5.87, -14.197], [-1.102, 6.248, -13.131], [2.064, 1.121, -13.003], [2.028, 8.612, -12.691], [6.445, 3.922, -12.105], [1.738, 3.447, -12.073], [-2.019, 4.181, -11.98], [-0.306, 7.963, -11.532], [2.28, 3.705, -9.492], [0.009, 0.048, -9.362], [-2.15, 3.816, -9.247], [-0.03, 7.464, -8.904], [2.186, 8.836, -8.451], [2.126, 1.287, -8.39], [4.335, 5.037, -8.501], [0.1, 4.92, -8.434], [2.173, 8.782, -5.757], [2.173, 1.255, -5.757], [4.346, 5.018, -5.757], [0.0, 5.018, -5.757], [4.346, 7.528, -4.877], [0.0, 7.528, -4.877], [0.0, 0.0, -4.877], [2.173, 3.764, -4.877], [4.346, 7.528, -2.212], [0.0, 7.528, -2.212], [0.0, 0.0, -2.212], [2.173, 3.764, -2.212], [2.173, 8.782, -1.332], [2.173, 1.255, -1.332], [4.346, 5.018, -1.332], [0.0, 5.018, -1.332], [2.173, 8.782, 1.332], [2.173, 1.255, 1.332], [4.346, 5.018, 1.332], [0.0, 5.018, 1.332], [4.346, 7.528, 2.212], [0.0, 7.528, 2.212], [0.0, 0.0, 2.212], [2.173, 3.764, 2.212], [4.346, 7.528, 4.877], [0.0, 7.528, 4.877], [0.0, 0.0, 4.877], [2.173, 3.764, 4.877], [2.173, 8.782, 5.757], [2.173, 1.255, 5.757], [4.346, 5.018, 5.757], [0.0, 5.018, 5.757], [2.17, 8.731, 8.373], [2.136, 1.269, 8.379], [4.397, 4.946, 8.44], [-0.045, 5.086, 8.435], [2.147, 3.787, 9.272], [-2.172, 3.733, 9.29], [-4.279, 7.429, 9.329], [-0.042, 7.618, 9.334], [-0.525, 8.508, 11.838], [-3.786, 6.62, 11.858], [2.349, 3.51, 11.879], [-2.345, 4.117, 11.892], [-0.897, 1.614, 12.305], [0.859, 6.093, 12.463], [-1.474, 6.259, 13.431], [1.884, 8.198, 13.436], [4.697, 3.105, 13.47], [1.529, 1.278, 13.472], [0.031, 3.626, 13.547], [3.42, 5.574, 13.548], [-3.761, 6.572, 14.904], [-0.527, 8.496, 14.921], [1.016, 5.827, 14.943], [-2.292, 4.026, 14.985], [2.426, 3.379, 14.99], [-0.835, 1.501, 15.014], [1.473, 1.243, 16.284], [4.753, 3.139, 16.281], [0.086, 3.641, 16.315], [3.369, 5.54, 16.317], [-1.388, 6.248, 16.328], [1.851, 8.119, 16.33], [2.419, 3.391, 17.709], [-0.834, 1.506, 17.737], [-0.456, 8.363, 17.784], [-3.709, 6.489, 17.789], [0.935, 5.959, 17.747], [-2.325, 4.09, 17.789], [-1.387, 6.222, 19.148], [1.87, 8.102, 19.137], [1.527, 1.177, 19.164], [4.786, 3.058, 19.136], [0.053, 3.744, 19.159], [3.298, 5.624, 19.15], [0.93, 5.977, 20.492], [-2.326, 4.085, 20.494], [-0.433, 8.36, 20.5], [-3.718, 6.468, 20.512], [2.423, 3.388, 20.547], [-0.846, 1.515, 20.574]]}, "structure_relaxed_in_r2scan": {"lattice_angstrom": [[6.519, 3.764, 0.0], [-4.346, 7.528, 0.0], [3.508, -2.942, 39.219]], "species": ["Pt", "Pt", "Pt", "Pt", "Pt", "Pt", "Ti", "Pt", "Pt", "Pt", "Ti", "Pt", "Pt", "Pt", "Pt", "Cd", "Cd", "Cd", "Pt", "Ti", "Cd", "Se", "Se", "Se", "Se", "Cd", "Cd", "Cd", "Cd", "Se", "Se", "Se", "Se", "Cd", "Cd", "Cd", "Cd", "Se", "Se", "Se", "Se", "Cd", "Cd", "Cd", "Cd", "Se", "Se", "Se", "Se", "Cd", "Cd", "Cd", "Cd", "Se", "Se", "Se", "Se", "Cd", "Cd", "Cd", "Cd", "Se", "Se", "Se", "Se", "Cd", "Cd", "Cd", "Cd", "Se", "Se", "Se", "Se", "Cd", "Cd", "Cd", "Cd", "Se", "Se", "Pt", "Pt", "Pt", "Pt", "Pt", "Pt", "Pt", "Pt", "Pt", "Pt", "Ti", "Ti", "Pt", "Pt", "Pt", "Pt", "Pt", "Pt", "Pt", "Pt", "Pt", "Pt", "Pt", "Pt", "Ti", "Ti", "Pt", "Pt", "Pt", "Pt", "Pt", "Pt", "Pt", "Pt", "Pt", "Pt"], "cartesian_positions_angstrom": [[-0.535, 1.624, -17.286], [2.711, 3.51, -17.278], [-0.223, 8.477, -17.256], [-2.034, 4.199, -17.229], [-3.358, 6.665, -17.201], [1.195, 6.129, -17.171], [2.202, 8.261, -16.041], [5.113, 3.121, -15.978], [3.557, 5.751, -15.936], [0.368, 3.883, -15.949], [-1.144, 6.324, -15.907], [1.811, 1.438, -15.652], [-0.077, 8.375, -14.572], [-2.067, 4.181, -14.544], [-3.5, 6.708, -14.498], [-0.71, 1.73, -14.367], [3.08, 3.576, -14.302], [1.37, 5.877, -14.25], [-1.103, 6.246, -13.112], [2.075, 1.08, -12.994], [2.051, 8.57, -12.808], [6.445, 3.913, -12.092], [1.71, 3.393, -12.03], [-2.023, 4.174, -11.983], [-0.246, 7.984, -11.548], [2.299, 3.694, -9.493], [0.022, 0.022, -9.381], [-2.141, 3.795, -9.283], [-0.035, 7.445, -8.946], [2.195, 8.814, -8.428], [2.128, 1.273, -8.366], [4.354, 5.023, -8.48], [0.104, 4.906, -8.41], [2.173, 8.782, -5.757], [2.173, 1.255, -5.757], [4.346, 5.018, -5.757], [0.0, 5.018, -5.757], [4.346, 7.528, -4.877], [0.0, 7.528, -4.877], [0.0, 0.0, -4.877], [2.173, 3.764, -4.877], [4.346, 7.528, -2.212], [0.0, 7.528, -2.212], [0.0, 0.0, -2.212], [2.173, 3.764, -2.212], [2.173, 8.782, -1.332], [2.173, 1.255, -1.332], [4.346, 5.018, -1.332], [0.0, 5.018, -1.332], [2.173, 8.782, 1.332], [2.173, 1.255, 1.332], [4.346, 5.018, 1.332], [0.0, 5.018, 1.332], [4.346, 7.528, 2.212], [0.0, 7.528, 2.212], [0.0, 0.0, 2.212], [2.173, 3.764, 2.212], [4.346, 7.528, 4.877], [0.0, 7.528, 4.877], [0.0, 0.0, 4.877], [2.173, 3.764, 4.877], [2.173, 8.782, 5.757], [2.173, 1.255, 5.757], [4.346, 5.018, 5.757], [0.0, 5.018, 5.757], [2.172, 8.718, 8.388], [2.139, 1.278, 8.394], [4.394, 4.946, 8.463], [-0.044, 5.089, 8.456], [2.145, 3.786, 9.295], [-2.171, 3.729, 9.3], [-4.28, 7.424, 9.311], [-0.045, 7.615, 9.322], [-0.532, 8.52, 11.867], [-3.781, 6.607, 11.857], [2.351, 3.512, 11.935], [-2.338, 4.094, 11.943], [-0.88, 1.597, 12.304], [0.856, 6.106, 12.467], [-1.48, 6.286, 13.422], [1.863, 8.219, 13.433], [4.725, 3.125, 13.487], [1.492, 1.268, 13.487], [0.023, 3.616, 13.565], [3.435, 5.571, 13.567], [-3.749, 6.554, 14.907], [-0.528, 8.49, 14.902], [1.025, 5.819, 14.943], [-2.297, 4.029, 14.974], [2.436, 3.369, 15.021], [-0.834, 1.5, 15.065], [1.482, 1.244, 16.287], [4.751, 3.132, 16.281], [0.087, 3.65, 16.32], [3.369, 5.541, 16.321], [-1.384, 6.248, 16.329], [1.85, 8.114, 16.331], [2.42, 3.392, 17.717], [-0.835, 1.509, 17.734], [-0.454, 8.372, 17.777], [-3.712, 6.494, 17.771], [0.94, 5.951, 17.746], [-2.324, 4.094, 17.77], [-1.385, 6.23, 19.136], [1.865, 8.107, 19.133], [1.525, 1.185, 19.157], [4.784, 3.059, 19.139], [0.049, 3.745, 19.158], [3.299, 5.63, 19.142], [0.926, 5.974, 20.476], [-2.33, 4.092, 20.464], [-0.443, 8.369, 20.484], [-3.72, 6.479, 20.481], [2.428, 3.389, 20.549], [-0.858, 1.528, 20.556]]}}, {"contact_face": "(110)", "contact_strains_percent": [6.3, -0.1], "area_angstrom2": 98.1, "formula": "Cd42Pt84Se46Ti12", "electron_barrier_eV": -0.15, "hole_barrier_eV": 1.56, "interface_energy_J_per_m2": 0.75, "rough_electron_barrier_at_the_opposite_face_eV": -0.08, "k_mesh": [4, 2, 1], "largest_force_eV_per_angstrom": 0.077, "relaxation_settled": true, "thickest_mixed_layer_angstrom": 0.0, "contact_atoms": 96, "contact_atoms_over_3.6_angstrom_from_the_semiconductors": 65, "structure_from_the_learned_potential": {"lattice_angstrom": [[-4.346, 7.528, 0.0], [-8.692, -7.528, 0.0], [3.802, 1.26, 40.786]], "species": ["Pt", "Pt", "Pt", "Pt", "Pt", "Pt", "Pt", "Pt", "Pt", "Pt", "Pt", "Pt", "Pt", "Pt", "Pt", "Pt", "Pt", "Pt", "Pt", "Pt", "Ti", "Ti", "Ti", "Ti", "Se", "Se", "Se", "Se", "Se", "Se", "Se", "Se", "Cd", "Cd", "Cd", "Cd", "Cd", "Cd", "Se", "Se", "Se", "Se", "Se", "Se", "Cd", "Cd", "Cd", "Cd", "Cd", "Cd", "Se", "Se", "Se", "Se", "Se", "Se", "Cd", "Cd", "Cd", "Cd", "Cd", "Cd", "Se", "Se", "Se", "Se", "Se", "Se", "Cd", "Cd", "Cd", "Cd", "Cd", "Cd", "Se", "Se", "Se", "Se", "Se", "Se", "Cd", "Cd", "Cd", "Cd", "Cd", "Cd", "Se", "Se", "Se", "Se", "Se", "Se", "Cd", "Cd", "Cd", "Cd", "Cd", "Cd", "Se", "Se", "Se", "Se", "Se", "Se", "Cd", "Cd", "Cd", "Cd", "Cd", "Cd", "Se", "Se", "Pt", "Pt", "Pt", "Pt", "Pt", "Pt", "Pt", "Pt", "Pt", "Pt", "Pt", "Pt", "Ti", "Pt", "Ti", "Ti", "Pt", "Pt", "Pt", "Pt", "Ti", "Pt", "Pt", "Pt", "Pt", "Pt", "Pt", "Pt", "Pt", "Pt", "Pt", "Pt", "Pt", "Pt", "Pt", "Pt", "Pt", "Pt", "Pt", "Pt", "Pt", "Pt", "Pt", "Pt", "Pt", "Pt", "Pt", "Pt", "Ti", "Ti", "Ti", "Ti", "Pt", "Pt", "Pt", "Pt", "Pt", "Pt", "Pt", "Pt", "Pt", "Pt", "Pt", "Pt", "Pt", "Pt", "Pt", "Pt", "Pt", "Pt", "Pt", "Pt"], "cartesian_positions_angstrom": [[-7.402, -5.991, -15.533], [-4.144, 5.303, -15.53], [-6.317, -2.217, -15.52], [-5.231, 1.549, -15.517], [-8.964, -3.408, -15.466], [-1.359, 0.346, -15.469], [-7.881, 0.348, -15.451], [-6.796, 4.106, -15.452], [-10.396, -0.929, -15.373], [-2.798, 2.845, -15.368], [-9.312, 2.838, -15.357], [-3.887, -0.918, -15.355], [-9.462, -5.306, -13.646], [-1.853, -1.541, -13.63], [-8.42, -1.555, -13.614], [-7.318, 2.209, -13.605], [-6.922, -4.069, -13.604], [-5.863, -0.289, -13.594], [-12.315, -0.319, -13.6], [-4.739, 3.472, -13.587], [-4.363, -2.827, -13.459], [-9.834, 0.918, -13.47], [-3.256, 0.935, -13.454], [-10.898, -2.864, -13.442], [-1.137, 0.311, -12.076], [-8.802, -3.474, -12.058], [-6.632, 4.056, -12.056], [-7.792, 0.277, -12.038], [-4.382, -0.743, -11.76], [-5.503, -4.466, -11.697], [-3.362, 2.894, -11.686], [-11.014, -0.831, -11.619], [-12.868, -0.088, -9.541], [-6.556, -3.771, -9.314], [-8.708, 0.016, -9.328], [-6.531, 3.792, -9.285], [-2.246, 3.673, -9.203], [-4.335, 0.018, -9.157], [-10.861, 1.25, -8.408], [-4.369, -2.533, -8.398], [-8.733, -2.513, -8.491], [-6.528, 1.284, -8.452], [-4.372, 5.025, -8.432], [-2.052, 1.149, -8.456], [-10.865, 1.255, -5.757], [-4.346, -2.509, -5.757], [-8.692, -2.509, -5.757], [-6.519, 1.255, -5.757], [-4.346, 5.018, -5.757], [-2.173, 1.255, -5.757], [-8.692, 0.0, -4.877], [-6.519, 3.764, -4.877], [-6.519, -3.764, -4.877], [-4.346, 0.0, -4.877], [-10.865, -3.764, -4.877], [0.0, 0.0, -4.877], [-8.692, 0.0, -2.212], [-6.519, 3.764, -2.212], [-6.519, -3.764, -2.212], [-4.346, 0.0, -2.212], [-10.865, -3.764, -2.212], [0.0, 0.0, -2.212], [-10.865, 1.255, -1.332], [-4.346, -2.509, -1.332], [-8.692, -2.509, -1.332], [-6.519, 1.255, -1.332], [-4.346, 5.018, -1.332], [-2.173, 1.255, -1.332], [-10.865, 1.255, 1.332], [-4.346, -2.509, 1.332], [-8.692, -2.509, 1.332], [-6.519, 1.255, 1.332], [-4.346, 5.018, 1.332], [-2.173, 1.255, 1.332], [-8.692, 0.0, 2.212], [-6.519, 3.764, 2.212], [-6.519, -3.764, 2.212], [-4.346, 0.0, 2.212], [-10.865, -3.764, 2.212], [0.0, 0.0, 2.212], [-8.692, 0.0, 4.877], [-6.519, 3.764, 4.877], [-6.519, -3.764, 4.877], [-4.346, 0.0, 4.877], [-10.865, -3.764, 4.877], [0.0, 0.0, 4.877], [-10.865, 1.255, 5.757], [-4.346, -2.509, 5.757], [-8.692, -2.509, 5.757], [-6.519, 1.255, 5.757], [-4.346, 5.018, 5.757], [-2.173, 1.255, 5.757], [-10.808, 1.272, 8.362], [-4.385, -2.505, 8.366], [-8.806, -2.545, 8.489], [-6.504, 1.301, 8.399], [-4.364, 5.033, 8.374], [-2.058, 1.195, 8.456], [-4.338, 0.004, 9.259], [-6.534, -3.764, 9.271], [-8.656, 0.027, 9.325], [-6.559, 3.826, 9.341], [-2.325, 3.672, 9.385], [-12.855, -0.059, 9.383], [-11.479, -0.232, 11.75], [-3.627, 3.588, 11.79], [-5.856, -4.019, 11.805], [-7.254, 4.575, 11.808], [-8.402, 0.899, 11.823], [-4.801, -0.25, 11.824], [-9.204, -2.861, 12.202], [-1.758, 0.879, 12.234], [-10.51, 1.533, 13.752], [-10.242, -4.638, 13.755], [-2.623, -0.91, 13.742], [-9.166, -0.949, 13.779], [-5.066, -2.195, 13.777], [-4.093, 1.63, 13.8], [-5.476, 4.086, 13.796], [-8.047, 2.819, 13.789], [-6.585, 0.32, 13.798], [-11.686, -2.146, 13.844], [-7.574, -3.466, 13.861], [-8.721, -7.214, 13.868], [-6.045, 2.209, 15.643], [-7.394, 4.716, 15.666], [-7.1, -1.557, 15.681], [-4.946, 5.958, 15.686], [-8.508, 0.879, 15.688], [-1.988, 0.978, 15.703], [-5.737, -4.051, 15.708], [-4.663, -0.273, 15.706], [-8.186, -5.32, 15.72], [-9.589, -2.87, 15.723], [-11.194, -0.241, 15.73], [-3.575, 3.501, 15.743], [-8.77, -7.2, 17.562], [-5.516, 4.089, 17.552], [-7.654, -3.428, 17.562], [-6.585, 0.336, 17.547], [-2.581, -0.94, 17.589], [-8.009, 2.82, 17.585], [-10.171, -4.707, 17.62], [-9.09, -0.947, 17.605], [-11.678, -2.155, 17.616], [-4.073, 1.599, 17.608], [-10.579, 1.602, 17.619], [-5.141, -2.164, 17.6], [-9.639, -2.821, 19.565], [-2.038, 0.939, 19.563], [-8.548, 0.943, 19.567], [-7.466, 4.704, 19.564], [-4.6, -0.284, 19.56], [-5.678, -4.046, 19.565], [-3.518, 3.48, 19.562], [-11.117, -0.285, 19.566], [-4.951, 5.971, 19.61], [-6.033, 2.209, 19.611], [-8.204, -5.318, 19.616], [-7.114, -1.551, 19.614], [-5.486, 4.088, 21.458], [-6.57, 0.326, 21.456], [-8.746, -7.206, 21.457], [-7.657, -3.44, 21.455], [-11.708, -2.157, 21.461], [-4.098, 1.608, 21.46], [-10.618, 1.607, 21.464], [-5.184, -2.154, 21.463], [-2.532, -0.951, 21.462], [-7.965, 2.817, 21.461], [-10.138, -4.716, 21.46], [-9.052, -0.95, 21.459], [-4.935, 5.967, 23.322], [-6.019, 2.206, 23.318], [-8.197, -5.324, 23.319], [-7.109, -1.558, 23.314], [-7.468, 4.708, 23.345], [-8.556, 0.941, 23.338], [-2.037, 0.943, 23.346], [-9.644, -2.824, 23.339], [-3.511, 3.481, 23.37], [-4.596, -0.277, 23.368], [-11.123, -0.288, 23.373], [-5.689, -4.044, 23.371]]}, "structure_relaxed_in_r2scan": {"lattice_angstrom": [[-4.346, 7.528, 0.0], [-8.692, -7.528, 0.0], [3.768, 1.254, 40.676]], "species": ["Pt", "Pt", "Pt", "Pt", "Pt", "Pt", "Pt", "Pt", "Pt", "Pt", "Pt", "Pt", "Pt", "Pt", "Pt", "Pt", "Pt", "Pt", "Pt", "Pt", "Ti", "Ti", "Ti", "Ti", "Se", "Se", "Se", "Se", "Se", "Se", "Se", "Se", "Cd", "Cd", "Cd", "Cd", "Cd", "Cd", "Se", "Se", "Se", "Se", "Se", "Se", "Cd", "Cd", "Cd", "Cd", "Cd", "Cd", "Se", "Se", "Se", "Se", "Se", "Se", "Cd", "Cd", "Cd", "Cd", "Cd", "Cd", "Se", "Se", "Se", "Se", "Se", "Se", "Cd", "Cd", "Cd", "Cd", "Cd", "Cd", "Se", "Se", "Se", "Se", "Se", "Se", "Cd", "Cd", "Cd", "Cd", "Cd", "Cd", "Se", "Se", "Se", "Se", "Se", "Se", "Cd", "Cd", "Cd", "Cd", "Cd", "Cd", "Se", "Se", "Se", "Se", "Se", "Se", "Cd", "Cd", "Cd", "Cd", "Cd", "Cd", "Se", "Se", "Pt", "Pt", "Pt", "Pt", "Pt", "Pt", "Pt", "Pt", "Pt", "Pt", "Pt", "Pt", "Ti", "Pt", "Ti", "Ti", "Pt", "Pt", "Pt", "Pt", "Ti", "Pt", "Pt", "Pt", "Pt", "Pt", "Pt", "Pt", "Pt", "Pt", "Pt", "Pt", "Pt", "Pt", "Pt", "Pt", "Pt", "Pt", "Pt", "Pt", "Pt", "Pt", "Pt", "Pt", "Pt", "Pt", "Pt", "Pt", "Ti", "Ti", "Ti", "Ti", "Pt", "Pt", "Pt", "Pt", "Pt", "Pt", "Pt", "Pt", "Pt", "Pt", "Pt", "Pt", "Pt", "Pt", "Pt", "Pt", "Pt", "Pt", "Pt", "Pt"], "cartesian_positions_angstrom": [[-7.388, -5.997, -15.543], [-4.128, 5.318, -15.537], [-6.296, -2.216, -15.535], [-5.212, 1.562, -15.536], [-8.945, -3.414, -15.457], [-1.334, 0.346, -15.448], [-7.856, 0.34, -15.444], [-6.772, 4.11, -15.434], [-10.398, -0.929, -15.352], [-2.799, 2.862, -15.342], [-9.306, 2.839, -15.35], [-3.883, -0.91, -15.336], [-9.469, -5.295, -13.644], [-1.856, -1.533, -13.612], [-8.43, -1.55, -13.62], [-7.325, 2.21, -13.602], [-6.91, -4.071, -13.619], [-5.859, -0.275, -13.596], [-12.274, -0.304, -13.569], [-4.735, 3.494, -13.578], [-4.363, -2.829, -13.508], [-9.823, 0.944, -13.562], [-3.25, 0.942, -13.49], [-10.894, -2.854, -13.467], [-1.103, 0.317, -12.073], [-8.755, -3.471, -12.067], [-6.614, 4.042, -12.047], [-7.78, 0.262, -12.05], [-4.345, -0.755, -11.786], [-5.484, -4.466, -11.7], [-3.355, 2.853, -11.692], [-11.039, -0.926, -11.551], [-12.87, -0.11, -9.537], [-6.587, -3.755, -9.357], [-8.772, 0.002, -9.355], [-6.555, 3.769, -9.262], [-2.272, 3.672, -9.216], [-4.351, 0.028, -9.185], [-10.886, 1.272, -8.397], [-4.391, -2.527, -8.39], [-8.758, -2.516, -8.466], [-6.564, 1.255, -8.439], [-4.393, 5.009, -8.401], [-2.065, 1.147, -8.436], [-10.865, 1.255, -5.757], [-4.346, -2.509, -5.757], [-8.692, -2.509, -5.757], [-6.519, 1.255, -5.757], [-4.346, 5.018, -5.757], [-2.173, 1.255, -5.757], [-8.692, 0.0, -4.877], [-6.519, 3.764, -4.877], [-6.519, -3.764, -4.877], [-4.346, 0.0, -4.877], [-10.865, -3.764, -4.877], [0.0, 0.0, -4.877], [-8.692, 0.0, -2.212], [-6.519, 3.764, -2.212], [-6.519, -3.764, -2.212], [-4.346, 0.0, -2.212], [-10.865, -3.764, -2.212], [0.0, 0.0, -2.212], [-10.865, 1.255, -1.332], [-4.346, -2.509, -1.332], [-8.692, -2.509, -1.332], [-6.519, 1.255, -1.332], [-4.346, 5.018, -1.332], [-2.173, 1.255, -1.332], [-10.865, 1.255, 1.332], [-4.346, -2.509, 1.332], [-8.692, -2.509, 1.332], [-6.519, 1.255, 1.332], [-4.346, 5.018, 1.332], [-2.173, 1.255, 1.332], [-8.692, 0.0, 2.212], [-6.519, 3.764, 2.212], [-6.519, -3.764, 2.212], [-4.346, 0.0, 2.212], [-10.865, -3.764, 2.212], [0.0, 0.0, 2.212], [-8.692, 0.0, 4.877], [-6.519, 3.764, 4.877], [-6.519, -3.764, 4.877], [-4.346, 0.0, 4.877], [-10.865, -3.764, 4.877], [0.0, 0.0, 4.877], [-10.865, 1.255, 5.757], [-4.346, -2.509, 5.757], [-8.692, -2.509, 5.757], [-6.519, 1.255, 5.757], [-4.346, 5.018, 5.757], [-2.173, 1.255, 5.757], [-10.803, 1.278, 8.377], [-4.41, -2.49, 8.379], [-8.807, -2.539, 8.51], [-6.509, 1.326, 8.415], [-4.364, 5.049, 8.387], [-2.065, 1.202, 8.478], [-4.353, 0.014, 9.284], [-6.548, -3.761, 9.291], [-8.651, 0.031, 9.34], [-6.57, 3.854, 9.338], [-2.333, 3.682, 9.404], [-12.862, -0.039, 9.389], [-11.496, -0.181, 11.802], [-3.657, 3.59, 11.832], [-5.849, -4.022, 11.853], [-7.256, 4.553, 11.851], [-8.402, 0.884, 11.875], [-4.839, -0.283, 11.863], [-9.26, -2.852, 12.286], [-1.807, 0.861, 12.304], [-10.522, 1.539, 13.787], [-10.18, -4.673, 13.81], [-2.582, -0.951, 13.788], [-9.122, -0.95, 13.823], [-5.06, -2.206, 13.81], [-4.043, 1.606, 13.811], [-5.469, 4.078, 13.826], [-8.041, 2.808, 13.818], [-6.572, 0.326, 13.843], [-11.647, -2.149, 13.849], [-7.579, -3.473, 13.897], [-8.737, -7.211, 13.918], [-6.042, 2.207, 15.65], [-7.4, 4.705, 15.679], [-7.089, -1.54, 15.704], [-4.923, 5.922, 15.706], [-8.514, 0.892, 15.704], [-2.024, 0.982, 15.735], [-5.718, -4.063, 15.721], [-4.657, -0.271, 15.711], [-8.168, -5.327, 15.763], [-9.611, -2.862, 15.748], [-11.178, -0.252, 15.745], [-3.582, 3.504, 15.748], [-8.771, -7.203, 17.536], [-5.519, 4.08, 17.544], [-7.646, -3.425, 17.536], [-6.583, 0.332, 17.531], [-2.565, -0.947, 17.574], [-8.004, 2.816, 17.572], [-10.153, -4.712, 17.621], [-9.086, -0.952, 17.596], [-11.684, -2.165, 17.612], [-4.072, 1.597, 17.599], [-10.579, 1.593, 17.612], [-5.132, -2.166, 17.583], [-9.638, -2.824, 19.527], [-2.037, 0.932, 19.525], [-8.539, 0.942, 19.533], [-7.46, 4.698, 19.531], [-4.602, -0.291, 19.519], [-5.68, -4.046, 19.521], [-3.522, 3.476, 19.525], [-11.117, -0.286, 19.524], [-4.94, 5.964, 19.572], [-6.022, 2.193, 19.58], [-8.196, -5.328, 19.576], [-7.108, -1.563, 19.575], [-5.482, 4.083, 21.401], [-6.563, 0.316, 21.397], [-8.744, -7.206, 21.398], [-7.651, -3.446, 21.392], [-11.705, -2.154, 21.408], [-4.085, 1.604, 21.41], [-10.622, 1.606, 21.41], [-5.182, -2.157, 21.412], [-2.519, -0.96, 21.403], [-7.957, 2.812, 21.404], [-10.127, -4.722, 21.402], [-9.044, -0.954, 21.399], [-4.939, 5.963, 23.244], [-6.024, 2.197, 23.235], [-8.204, -5.323, 23.248], [-7.119, -1.559, 23.237], [-7.475, 4.699, 23.256], [-8.561, 0.936, 23.247], [-2.04, 0.935, 23.257], [-9.649, -2.823, 23.25], [-3.537, 3.493, 23.302], [-4.63, -0.271, 23.302], [-11.154, -0.274, 23.306], [-5.727, -4.036, 23.301]]}}], "notes_on_the_results": {"notes": ["in cell 3 the two interfaces together are rich in the semiconductor's anions, as the search could choose among a face's endings and add atoms; a real contact with fewer to draw on could have another barrier", "at electron barriers under 0.16 eV the Fermi level is inside r²SCAN's own conduction band, whose electrons may hold the barrier up", "the search could add or remove atoms at the chemical potentials given, as if from a reservoir, and the interface energy includes what that gained; had the two crystals been their only source, with pure elements left over, the same cells would give 1.35 J/m², or less if those elements reacted in turn", "the calculated gap is 0.2 to 0.4 eV narrower than the measured one"]}, "run_times": ["structure search with the learned potential PET-MAD, 3 runs (115 to 222 atoms): 577 to 1,944 s each on 16 vCPUs (AMD EPYC, Intel Xeon).", "r²SCAN relaxation in our DFT code, 2 runs (184 to 222 atoms): 488 to 1,020 s each on 60 vCPUs (AMD EPYC, Intel Xeon).", "r²SCAN single point in our DFT code (222 atoms): 3,136 s on 60 vCPUs (AMD EPYC).", "r²SCAN relaxation in our DFT code (115 atoms): 137 s on 16 vCPUs (AMD EPYC).", "r²SCAN single point in our DFT code (115 atoms): 263 s on 16 vCPUs (AMD EPYC).", "r²SCAN single point in our DFT code (184 atoms): 348 s on 60 vCPUs (Intel Xeon)."]}